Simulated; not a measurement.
{"material": "amorphous Ba₀.₆Zr₀.₄O₁.₄ on GaN", "family": "amorphous insulators on GaN and silicon carbide", "design": {"channel": "GaN", "host": "Ba", "guest": "Zr", "share": 0.4, "nitrogen": 0}, "what": "one cell of amorphous Ba₀.₆Zr₀.₄O₁.₄", "formula": "Ba24Zr16O56", "method": "Quenched from the melt with the learned potential PET-MAD, which also gave the vibrations, and relaxed with its cell in r²SCAN (our DFT code). The gap with vibrations is from one snapshot, so its difference from the gap at rest is noisy. A gap is at Γ. It passes over one filled level for every 20 anions, and up to as many empty ones that are spread over fewer than ten atoms. The optical permittivity is from r²SCAN in VASP.", "check_against_measurements": {"summary": "Barriers for holes were compared with 18 photoemission values from three groups, mostly of simple oxides on GaN. A change of insulator within one group's values was 0.63 eV off, against 1.03 eV for predicting no change, but among the metal oxides alone it was hardly better than predicting no change. Barriers for electrons failed the same check (1.6 eV off, no better than no change), and oxynitrides, the interface's own dipole and the other properties are unchecked.", "properties": {"barrier for holes": {"bar": "missed, with an error in a change of 0.63 eV, where 0.5 was allowed and predicting no change gives 1.03", "least_change_taken_as_resolved": "0.65 eV"}}, "failed": {"barrier for electrons": "an error in a change of 1.63 eV, against a bar of 0.50 and 1.60 for predicting no change"}}, "known_limit": "Against 12 measured cases on GaN and SiC, ten of this method's conduction edges were within about 0.8 eV, as often high as low. MgO's was about 3 eV too low, and that of an oxide of Al and Ti 1.5 eV too high. So a change in the barrier for electrons between insulators was no better than predicting none.", "caveats": ["By our own rule, a cell is partly crystallised if its cations' strongest Bragg peak is over half a perfect crystal's. Glassy ones have 0.15 to 0.4 of it, and some lie between.", "The hybrid's gaps of these glasses can miss those of real films by about 2 eV either way. Silica's is 9.9 eV against a measured 8.9 (Afanas'ev and Stesmans, 2000), and MgO's barriers on GaN are 2.3 eV for holes and 0.1 for electrons, against a measured 1.2 and 2.8 (Supardan and colleagues, 2019)."], "quench_ps": 13.8, "partly_crystallised": false, "density_g_cm3": 5.082, "optical_permittivity_zz": 3.577, "gap_ev": {"r2scan": 3.037, "hse06": 3.933, "dielectric_dependent_pbe0": 4.913, "dielectric_dependent_pbe0_with_vibrations": 4.961}, "cations": {"Ba": {"anions_around": 5.708, "median_bond_angstrom": 2.698}, "Zr": {"anions_around": 5.312, "median_bond_angstrom": 2.066}}, "largest_force_left_ev_angstrom": 0.06, "structure_from_learned_potential": {"lattice_angstrom": [[12.244, 0.0, 0.0], [0.0, 12.244, 0.0], [0.0, 0.0, 12.244]], "sites_fractional": [["Ba", 0.2248, 0.8567, 0.6976], ["O", 0.7168, 0.9176, 0.882], ["O", 0.2392, 0.4315, 0.6827], ["Zr", 0.6128, 0.5138, 0.3352], ["Ba", 0.2132, 0.0867, 0.4397], ["Ba", 0.9929, 0.0987, 0.6411], ["Zr", 0.5672, 0.0192, 0.0517], ["Ba", 0.3465, 0.3697, 0.5084], ["O", 0.5471, 0.1291, 0.1822], ["O", 0.1553, 0.2732, 0.3336], ["O", 0.1305, 0.6908, 0.8214], ["Ba", 0.9064, 0.3316, 0.902], ["O", 0.4228, 0.2871, 0.85], ["Zr", 0.8032, 0.8763, 0.0108], ["O", 0.0867, 0.7541, 0.0563], ["Zr", 0.0547, 0.0586, 0.9065], ["Ba", 0.5514, 0.6428, 0.6003], ["O", 0.7817, 0.5256, 0.3076], ["Ba", 0.8422, 0.065, 0.3448], ["Zr", 0.5564, 0.8347, 0.8347], ["O", 0.5645, 0.5633, 0.1828], ["O", 0.0452, 0.8236, 0.3209], ["Zr", 0.1823, 0.4457, 0.2804], ["O", 0.1079, 0.5796, 0.2385], ["Zr", 0.0446, 0.2337, 0.1911], ["Ba", 0.08, 0.5726, 0.6339], ["O", 0.7595, 0.7405, 0.0917], ["O", 0.5395, 0.3828, 0.4018], ["Zr", 0.5405, 0.3411, 0.7574], ["Ba", 0.2358, 0.7239, 0.3385], ["Ba", 0.3378, 0.1055, 0.1956], ["O", 0.8499, 0.7295, 0.3807], ["Zr", 0.0353, 0.3281, 0.4592], ["O", 0.6022, 0.1221, 0.9385], ["Ba", 0.7466, 0.3206, 0.5489], ["Ba", 0.7149, 0.1031, 0.7835], ["O", 0.1722, 0.9322, 0.9263], ["Ba", 0.1041, 0.547, 0.0176], ["O", 0.9537, 0.9465, 0.0038], ["O", 0.4056, 0.7736, 0.8088], ["Ba", 0.9305, 0.6766, 0.1975], ["O", 0.8911, 0.2534, 0.127], ["O", 0.8494, 0.478, 0.0709], ["O", 0.419, 0.1751, 0.3842], ["O", 0.6763, 0.3405, 0.2337], ["Zr", 0.835, 0.5841, 0.4643], ["Ba", 0.5953, 0.3054, 0.0321], ["O", 0.033, 0.098, 0.2786], ["O", 0.6912, 0.3456, 0.8239], ["O", 0.3331, 0.5067, 0.2752], ["O", 0.1016, 0.1423, 0.0523], ["O", 0.8877, 0.7549, 0.9038], ["Zr", 0.0475, 0.804, 0.9065], ["O", 0.9137, 0.9443, 0.519], ["Ba", 0.5102, 0.0429, 0.538], ["Ba", 0.1011, 0.9401, 0.1615], ["O", 0.3078, 0.5891, 0.0404], ["O", 0.1443, 0.2401, 0.5627], ["O", 0.3176, 0.0177, 0.6014], ["O", 0.9887, 0.3421, 0.6898], ["O", 0.4038, 0.0319, 0.0209], ["O", 0.5557, 0.9566, 0.7272], ["O", 0.9286, 0.4582, 0.4986], ["O", 0.4859, 0.4682, 0.6741], ["O", 0.5393, 0.851, 0.0051], ["Ba", 0.3491, 0.5557, 0.8307], ["O", 0.143, 0.3648, 0.1352], ["Ba", 0.6091, 0.7779, 0.22], ["Ba", 0.8302, 0.8221, 0.7181], ["Ba", 0.2587, 0.2762, 0.9872], ["O", 0.3004, 0.9009, 0.2369], ["Ba", 0.6955, 0.5902, 0.9593], ["O", 0.9223, 0.1342, 0.8419], ["O", 0.1266, 0.7641, 0.5309], ["O", 0.7122, 0.9606, 0.1264], ["Zr", 0.5611, 0.2336, 0.3196], ["O", 0.019, 0.9283, 0.7792], ["O", 0.6954, 0.5244, 0.5134], ["Zr", 0.4211, 0.5018, 0.1182], ["O", 0.1601, 0.1572, 0.8078], ["O", 0.4121, 0.3401, 0.1266], ["O", 0.5056, 0.494, 0.9688], ["Zr", 0.833, 0.39, 0.2037], ["O", 0.9707, 0.3638, 0.2949], ["O", 0.5604, 0.6552, 0.3901], ["Ba", 0.3234, 0.8186, 0.0248], ["O", 0.9068, 0.6841, 0.579], ["O", 0.9142, 0.2152, 0.4813], ["Ba", 0.3819, 0.0855, 0.8066], ["O", 0.1182, 0.3857, 0.8798], ["O", 0.6462, 0.7137, 0.7762], ["Zr", 0.1394, 0.3138, 0.7307], ["O", 0.5612, 0.2154, 0.6577], ["O", 0.662, 0.1611, 0.4167], ["Zr", 0.9782, 0.8063, 0.4661], ["O", 0.1535, 0.4593, 0.4472]]}, "structure_after_r2scan": {"lattice_angstrom": [[12.131, -0.264, -0.086], [-0.264, 12.349, -0.086], [-0.086, -0.086, 12.333]], "sites_fractional": [["Ba", 0.2242, 0.8559, 0.6974], ["O", 0.717, 0.9147, 0.8752], ["O", 0.2413, 0.4368, 0.679], ["Zr", 0.6183, 0.5107, 0.3346], ["Ba", 0.2042, 0.0904, 0.4376], ["Ba", 0.9946, 0.1009, 0.6435], ["Zr", 0.5686, 0.0199, 0.057], ["Ba", 0.344, 0.3702, 0.5058], ["O", 0.5491, 0.1278, 0.1866], ["O", 0.155, 0.2759, 0.3322], ["O", 0.1222, 0.6965, 0.8212], ["Ba", 0.9099, 0.329, 0.9061], ["O", 0.4241, 0.2794, 0.8499], ["Zr", 0.7975, 0.8741, 0.0071], ["O", 0.0844, 0.7565, 0.0545], ["Zr", 0.0524, 0.0581, 0.9064], ["Ba", 0.554, 0.6339, 0.5954], ["O", 0.7898, 0.5234, 0.3069], ["Ba", 0.8367, 0.0633, 0.3483], ["Zr", 0.5517, 0.8347, 0.8323], ["O", 0.5692, 0.5575, 0.1832], ["O", 0.0511, 0.8287, 0.3225], ["Zr", 0.1785, 0.4492, 0.2789], ["O", 0.1037, 0.58, 0.2374], ["Zr", 0.0416, 0.2331, 0.1895], ["Ba", 0.0852, 0.5737, 0.6324], ["O", 0.754, 0.738, 0.0864], ["O", 0.5377, 0.3825, 0.3997], ["Zr", 0.5441, 0.3413, 0.7634], ["Ba", 0.2358, 0.7285, 0.3323], ["Ba", 0.3368, 0.1051, 0.1921], ["O", 0.8573, 0.7248, 0.3809], ["Zr", 0.0371, 0.3289, 0.4565], ["O", 0.612, 0.1215, 0.9481], ["Ba", 0.7517, 0.3205, 0.5559], ["Ba", 0.7117, 0.101, 0.7869], ["O", 0.1707, 0.9373, 0.9271], ["Ba", 0.1046, 0.5503, 0.0187], ["O", 0.9509, 0.9453, 0.0037], ["O", 0.3976, 0.7713, 0.8075], ["Ba", 0.9264, 0.678, 0.1945], ["O", 0.8882, 0.2542, 0.1251], ["O", 0.8526, 0.4777, 0.072], ["O", 0.415, 0.1733, 0.3842], ["O", 0.6786, 0.3389, 0.2375], ["Zr", 0.8433, 0.5805, 0.4637], ["Ba", 0.5959, 0.3061, 0.0362], ["O", 0.0261, 0.0983, 0.2758], ["O", 0.6945, 0.3559, 0.8356], ["O", 0.3318, 0.5108, 0.2701], ["O", 0.1, 0.1431, 0.0535], ["O", 0.8804, 0.7534, 0.9012], ["Zr", 0.0427, 0.8059, 0.9063], ["O", 0.9216, 0.9428, 0.5177], ["Ba", 0.5012, 0.0534, 0.5437], ["Ba", 0.0977, 0.942, 0.1614], ["O", 0.3113, 0.5872, 0.0407], ["O", 0.144, 0.247, 0.5626], ["O", 0.305, 0.0251, 0.6023], ["O", 0.9877, 0.3403, 0.7001], ["O", 0.4056, 0.0315, 0.0207], ["O", 0.5456, 0.957, 0.7287], ["O", 0.9338, 0.4558, 0.5012], ["O", 0.4911, 0.4629, 0.6778], ["O", 0.5371, 0.8532, 0.0007], ["Ba", 0.352, 0.5537, 0.8321], ["O", 0.1393, 0.3661, 0.1338], ["Ba", 0.6036, 0.7708, 0.2122], ["Ba", 0.8289, 0.8189, 0.7149], ["Ba", 0.2581, 0.2799, 0.9878], ["O", 0.3014, 0.8999, 0.2274], ["Ba", 0.7011, 0.5848, 0.9476], ["O", 0.9212, 0.1316, 0.8425], ["O", 0.1335, 0.7621, 0.5277], ["O", 0.713, 0.956, 0.1266], ["Zr", 0.5605, 0.2333, 0.3229], ["O", 0.0151, 0.9282, 0.7808], ["O", 0.7003, 0.5213, 0.5101], ["Zr", 0.4225, 0.4988, 0.1179], ["O", 0.157, 0.1626, 0.8108], ["O", 0.4131, 0.3381, 0.1298], ["O", 0.5042, 0.4891, 0.9689], ["Zr", 0.8358, 0.3901, 0.2034], ["O", 0.9721, 0.3619, 0.2959], ["O", 0.5673, 0.6509, 0.3874], ["Ba", 0.3189, 0.8186, 0.0218], ["O", 0.9124, 0.6839, 0.5794], ["O", 0.9151, 0.2141, 0.4828], ["Ba", 0.3736, 0.0818, 0.814], ["O", 0.1341, 0.3948, 0.8788], ["O", 0.6368, 0.7138, 0.7732], ["Zr", 0.1418, 0.3185, 0.7323], ["O", 0.571, 0.2188, 0.6631], ["O", 0.6592, 0.1626, 0.421], ["Zr", 0.9841, 0.8064, 0.4657], ["O", 0.1577, 0.4624, 0.4454]]}, "run_times": ["r²SCAN and HSE06 on the channel's crystal in our DFT code (4 atoms): 11 s on 16 vCPUs (Intel Xeon).", "melt, quench and vibrations of the glass with PET-MAD, 6 runs (96 atoms): 1,481 to 2,166 s each on 4 vCPUs (AMD EPYC).", "r²SCAN relaxation of the glass in our DFT code, 6 runs (96 atoms): 141 to 1,249 s each on 16 vCPUs (AMD EPYC, Intel Xeon).", "levels of the glass in our DFT code, once with HSE06 and twice with dielectric-dependent PBE0, 6 runs (96 atoms): 298 to 543 s each on 16 vCPUs (AMD EPYC, Intel Xeon).", "melt and quench of the insulator on the channel with PET-MAD, 10 runs (273 atoms): 632 to 1,555 s each on 16 vCPUs (AMD EPYC, Intel Xeon).", "r²SCAN relaxation of the stack in our DFT code, 10 runs (363 atoms): 518 to 1,378 s each on 16 vCPUs (AMD EPYC, Intel Xeon)."]}